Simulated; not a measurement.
{"formula": "K2FeF6", "space_group": "C2/m", "property": "orbital make-up of the electronic states", "method": {"name": "r²SCAN+U (U = 2.5 eV on Fe), with Löwdin's projections of the states", "program": "our DFT code", "known_error": "In our tests on eleven compounds of Cr to Ni, VASP's U, which acts on other orbitals than our DFT code's, gave the d states 1 to 9 points more of the valence edge, in one made the lowest empty state another band's, and moved the d states' centre up by up to 0.4 eV and the anion's p down by up to 0.6 in the five where those were compared, while another choice of orbitals often changes a share by 10 to 60% of itself."}, "notes": ["Our DFT code projects the states on free atoms' orbitals, made orthogonal by Löwdin's method, and our own script averages over energy, so counts and shares are approximate.", "A shell's centre is the mean energy of the middle 80% of its filled states, over all its element's atoms, and its marks are the means around their 10% and 90% points. Its count includes its share of the bonds, so a formally empty shell has one too.", "What a shell has below the lowest energy that is counted, as in the 2s bands of N, O and F, is left out, so its count can be short.", "Energies are from the valence-band top, and states are counted down to −12 eV, or −17 for K 3p. A shell may have gaps between its marks, so its centre is a mean and needn't be a level. Weight in a distant band can pull a mark far out, and the centre too.", "The U lowers the filled states of the shell that it acts on and raises the empty ones, so these figures depend on its size.", "The shares of the highest filled and the lowest empty state are means over any states that are degenerate with them. Those within 0.3 eV can differ, since a flatter band nearby can outweigh that state.", "The rest of the states lies in shells that aren't named, such as most elements' outer s, or in no orbital, as between the atoms. Most metals' empty p shells aren't projected on, so their neighbours' counts and shares take in part of that weight.", "The remaining notes are on the crystal's structure and ground state.", "In our tests on five chlorides and bromides, the gap in r²SCAN with a U was up to 1.5 eV too narrow. We have tested no fluoride, whose gap may be several eV too narrow.", "r²SCAN+U can choose the wrong magnetic order, or give one to a crystal that really has none.", "With a U, an order of the d orbitals can distort a crystal far more than it really does."], "caution": "The crystal's structure or ground state is in some doubt; see the notes after the results.", "structure": {"cell": {"a": 9.987, "b": 5.513, "c": 4.602, "beta": 90.46}, "sites": [["K", "4i", 0.3256, 0, 0.7109], ["Fe", "2a", 0, 0, 0], ["F", "4i", 0.1676, 0, 0.2184], ["F", "8j", 0.0696, 0.2334, 0.7751]], "relaxed_in": "r²SCAN+U (U = 2.5 eV on Fe)", "starting_structure": "a calculated one, made by putting other elements into a structure from the Materials Project or the Crystallography Open Database and relaxing it with the learned potential PET-OMat"}, "values": {"filled_shells": {"K 3p": {"electrons_per_atom": 6.0, "centre_eV": -10.32, "lower_mark_eV": -10.4, "upper_mark_eV": -10.2}, "Fe 3d": {"electrons_per_atom": 5.4, "centre_eV": -5.89, "lower_mark_eV": -7.2, "upper_mark_eV": -2.2}, "F 2p": {"electrons_per_atom": 5.6, "centre_eV": -2.59, "lower_mark_eV": -4.7, "upper_mark_eV": -1.2}}, "shares_within_0.3_eV_of_the_valence_band_top_percent": {"F 2p": 73, "Fe 3d": 25, "the rest": 2}, "shares_within_0.3_eV_of_the_conduction_band_bottom_percent": {"F 2p": 58, "Fe 3d": 40, "the rest": 3}, "shares_of_the_highest_filled_state_percent": {"F 2p": 74, "Fe 3d": 24, "the rest": 2}, "shares_of_the_lowest_empty_state_percent": {"F 2p": 56, "Fe 3d": 41, "the rest": 3}, "other_spins_edge_below_the_valence_band_top_eV": 1.03, "other_spins_edge_above_the_conduction_band_bottom_eV": 1.71, "top_and_bottom_have_opposite_spins": false}, "ground_state": {"method": "r²SCAN+U", "program": "our DFT code", "energy_above_hull_meV_per_atom": 0, "magnetic_order": "ferromagnetic", "kind_of_order_is_decided_in_this_method": false}, "notes_on_the_results": {"notes": ["The highest energy at which K 3p holds most of the states is −10.15 eV, and the next band begins 2.80 eV above that.", "The remaining notes are on the crystal's structure and ground state.", "The crystal's relaxation began in space group P-3m1 with 9 atoms in the primitive cell, and didn't keep that symmetry.", "The magnetic order is undecided, since the lowest states are too close to rank with confidence.", "The electrons with a U may settle in several states, and this is the lowest that a search found in this cell."]}, "run_times": {"this_property": ["Our DFT code, r²SCAN+U single point with density of states (9 atoms, 252 k-points, 1,584-point k-mesh for the density of states, spin-polarised): 89 s on 16 vCPUs (Intel Xeon)."]}}